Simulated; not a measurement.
{"formula": "Ca5IrAu2", "space_group": "Pbam", "property": "optical response and colour of a metal", "method": {"name": "r²SCAN", "program": "dft", "known_error": "In our tests on 21 metals, its reflectance near 633 nm missed the measured one by 4 percentage points in the median, but by 19 to 28 in copper, TiN and AuAl₂, and in an earlier test by 38 in VN."}, "notes": ["The spectrum is that of independent particles, without local fields or spin–orbit coupling. The free electrons' damping isn't calculated, but taken as 0.1 eV. The transitions between bands are smeared by 0.1 eV, and their lifetimes, which would smooth peaks and dips, are left out.", "A reflectance is a flat surface's at normal incidence, and the colour is that of its mirror reflection in daylight. They and ε are means over polarisations. The film is free-standing and has that mean ε, and the sunlight is AM1.5G. The sphere is far smaller than the wavelength, and a value for a range is a mean over photon energy.", "r²SCAN puts the filled d bands of Au too high, so any transitions from them begin too low, in a true metal by some tenths of an eV.", "The lowest plasmon is taken as the first energy at which ε₁ rises through zero with an ε₂ under 2, or under 5 if that zero is sharp. The strongest peak of energy loss can lie far higher. Over 8 eV ε₁ often grazes zero, so the plasmon can be many eV wide, and another zero could have counted. Its energy hasn't been tested against measurement."], "structure": {"cell": {"a": 7.655, "b": 12.424, "c": 4.509}, "sites": [["Ca", "2a", 0, 0, 0], ["Ca", "4g", 0.1591, 0.2997, 0], ["Ca", "4h", 0.1712, 0.5845, 0.5], ["Ir", "2c", 0, 0.5, 0], ["Au", "4h", 0.0498, 0.8319, 0.5]], "relaxed_in": "r²SCAN", "starting_structure": "a calculated one from the Alexandria database"}, "values": {"unscreened_plasma_energy_of_free_electrons_eV": 2.52, "least_unscreened_plasma_energy_over_polarisations_eV": 2.35, "polarisation_of_plasmon_and_onset": "along c", "lowest_plasmon_eV": 10.6, "interband_onset_eV": null, "reflectance_percent": {"450 nm": 51, "550 nm": 55, "633 nm": 55, "650 nm": 56}, "permittivity_at_633_nm": {"ε1": -4.9, "ε2": 12}, "interband_ε2": {"0.5 eV": 62, "0.75 eV": 46, "1 eV": 34, "1.25 eV": 25, "1.5 eV": 17, "2 eV": 12, "3 eV": 4.7, "5 eV": 4.6}, "plasmonic_quality_−ε1/ε2_at_633_nm": 0.39, "colour_CIELAB": {"L*": 79, "a*": -2, "b*": 5, "C*": 5}, "sunlight_absorbed_by_an_opaque_piece_percent": 42, "daylight_through_a_10_nm_film_percent": 38, "width_of_hyperbolic_range_eV": 0.0, "absorption_of_a_small_sphere_in_water_um2_per_um3": {"400 to 700 nm": 34, "700 to 1350 nm": 6.9}, "mean_interband_ε2_from_800_to_2500_nm": 35}, "ground_state": {"method": "r²SCAN", "program": "dft", "energy_above_hull_meV_per_atom": 38, "magnetic_order": "none"}, "notes_on_the_results": {"notes": ["The free electrons' plasma energy is 2.52 eV (2.4 along a, 2.6 along b and 2.7 along c). The plasmon is given for light polarised along c, where the crystal conducts best. That polarisation's ε₁ first rises through zero at 3.38 eV, but with an ε₂ of 4.9 that is too damped to count as a plasmon. With such a loss a zero counts only if its width is under a fifth of its energy, and this one's width is 2.69 eV. The lowest zero that is sharp, or has little loss, is the plasmon at 10.60 eV.", "For light polarised along c, the ε₂ of the transitions between bands is already over 1 at 0.3 eV, the lowest energy that is looked at, so no onset is given. A clear window, in which it stays under 1 just above the plasmon, is looked for only where the plasmon lies under 5 eV.", "At 633 nm, by axis, ε is −7.9 + 14i along a, −3.0 + 13i along b and −3.8 + 11i along c. Depending on the polarisation, it reflects 62% along a, 52% along b and 52% along c, a contrast of 10 points.", "Between 0.5 and 5 eV, a small sphere of it in water absorbs with its most prominent peak at 2.96 eV, where its cross-section for each volume is 61 μm² per μm³ and ε is −2.4 + 4.4i for the polarisation that absorbs most. The sphere's plasmon needs ε₁ near −3.5 and a small ε₂.", "From 3.38 eV to 4.72 eV, ε₁ is negative for one polarisation and positive for another, and that is the widest of several such stretches. But to count as hyperbolic it has to be larger in size than ε₂ in both, and no such range is 0.05 eV wide. Within that stretch it comes nearest at 3.92 eV, where ε is −0.20 + 4.9i along a, 1.3 + 5.0i along b and −1.2 + 4.5i along c."]}, "run_times": {"this_property": ["r²SCAN single point with independent-particle optics (16 atoms, 144 k-points, 72-point k-mesh for the optics, 285 bands, k·p interpolation between the k-points): 40 s on 16 vCPUs (AMD EPYC)."]}}